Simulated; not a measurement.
{"formula": "Li2Sn5", "space_group": "P4/mbm", "property": "surface energy and work function", "of": {"face": "(1 1 0)", "termination": "2 Sn, with Li at 0.10 Å beneath it as cut"}, "method": {"name": "r²SCAN on a slab", "program": "dft", "known_error": "In our r²SCAN tests, work functions were 0.2 eV too low on average and up to 0.7 (37 faces of 16 crystals), and five elements' mean surface energies within 21% of measurement; compounds' are untested."}, "notes": ["The surface stress is rough: in our test on one face of a metal, it went from 0.8 to 1.9 N/m with the mesh and the thickness.", "The cut breaks 17.7 Li–Sn (3.07 Å) and 8.8 Sn–Sn (3.14 Å) bonds per nm², for the two new faces together.", "The slab is bare and stoichiometric. A learned potential (PET-OMat) chose its cut and starting positions, from which r²SCAN relaxed it. A reconstruction may have been missed, and no other thickness was tried.", "The values leave out spin–orbit coupling.", "The remaining notes are on the crystal's structure and ground state.", "r²SCAN puts grey tin, the reference for Sn, about 0.1 eV per atom too far below white tin, the metal (against the real difference in Mehl et al., arXiv:2010.07168). So a metal's formation energy can be about 0.1 eV too high for each Sn atom, as our fit to measured intermetallics also finds, with a wide scatter. That changes its energy above the hull only where elemental Sn is a competing phase."], "values": {"surface_energy_J_per_m2": 0.46, "work_function_eV": 3.95, "tensile_surface_stress_averaged_over_directions_N_per_m": 0.7, "outer_atoms_move_out_from_slab_middle_A": {"Sn": 0.01}}, "structure": {"cell": {"a": 10.269, "c": 3.115}, "sites": [["Li", "4g", 0.1749, 0.6749, 0], ["Sn", "2c", 0, 0.5, 0.5], ["Sn", "8j", 0.0687, 0.205, 0.5]], "relaxed_in": "r²SCAN", "starting_structure": "a measured one from the Crystallography Open Database", "slab": {"atoms": 28, "thickness_A": 14.5, "surface_cell": {"a": 3.12, "b": 14.52, "gamma": 90.0}}}, "ground_state": {"method": "r²SCAN", "program": "dft", "energy_above_hull_meV_per_atom": 37, "magnetic_order": "none"}, "run_times": {"this_property": ["The learned potential PET-OMat, first guess at the structure, which DFT may not use (14 atoms): 8 s on 4 vCPUs (AMD EPYC).", "The learned potential PET-OMat, screening and relaxations of candidate slabs, 3 runs (at most 112 atoms): from 69 s (1 face) to 6.4 min (9 faces) on 16 vCPUs (AMD EPYC), summing to 10 min.", "r²SCAN relaxation in a fixed cell, 5 runs (cell with vacuum): from 28 s (28 atoms, 36 k-points, 4 steps) to 4.3 min (42 atoms, 24 k-points, 4 steps) on 16 vCPUs (Intel Xeon), summing to 13 min.", "r²SCAN single point, 10 runs: from 19 s (28 atoms, 72 k-points, cell with vacuum) to 5.9 min (84 atoms, 36 k-points, cell with vacuum) on 16 vCPUs, summing to 18 min.", "Together these used 11 vCPU-hours.", "These runs were for 5 cuts of its faces together."]}}